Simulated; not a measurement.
{"formula": "LaTiPO", "space_group": "P4/nmm", "property": "optical response and colour of a metal", "method": {"name": "r²SCAN", "program": "dft", "known_error": "In our tests on 21 metals, its reflectance near 633 nm missed the measured one by 4 percentage points in the median, but by 19 to 28 in copper, TiN and AuAl₂, and in an earlier test by 38 in VN."}, "notes": ["The spectrum is that of independent particles, without local fields or spin–orbit coupling. The free electrons' damping isn't calculated, but taken as 0.1 eV. The transitions between bands are smeared by 0.1 eV, and their lifetimes, which would smooth peaks and dips, are left out.", "A reflectance is a flat surface's at normal incidence, and the colour is that of its mirror reflection in daylight. They and ε are means over polarisations. The film is free-standing and has that mean ε, and the sunlight is AM1.5G. The sphere is far smaller than the wavelength, and a value for a range is a mean over photon energy. The dip is the lowest clear local minimum from 390 to 750 nm, and its place is only rough.", "r²SCAN misplaces the f levels of La, so the transitions from or to them are unreliable.", "The lowest plasmon is taken as the first energy at which ε₁ rises through zero with an ε₂ under 2, or under 5 if that zero is sharp. The strongest peak of energy loss can lie far higher."], "structure": {"origin_choice": 2, "cell": {"a": 4.1, "c": 8.984}, "sites": [["La", "2c", 0.25, 0.25, 0.3661], ["Ti", "2a", 0.75, 0.25, 0], ["P", "2c", 0.25, 0.25, 0.8458], ["O", "2b", 0.75, 0.25, 0.5]], "relaxed_in": "r²SCAN", "starting_structure": "a calculated one from the Open Quantum Materials Database"}, "values": {"unscreened_plasma_energy_of_free_electrons_eV": 2.88, "least_unscreened_plasma_energy_over_polarisations_eV": 0.46, "polarisation_of_plasmon_and_onset": "across c", "lowest_plasmon_eV": 5.13, "interband_onset_eV": 0.37, "reflectance_percent": {"450 nm": 26, "550 nm": 22, "633 nm": 19, "650 nm": 20}, "permittivity_at_633_nm": {"ε1": 4.5, "ε2": 2.7}, "dip_in_reflectance": {"wavelength_nm": 620, "reflectance_percent": 19}, "interband_ε2": {"0.5 eV": 4.6, "0.75 eV": 13, "1 eV": 4.8, "1.25 eV": 3.7, "1.5 eV": 4.2, "2 eV": 2.4, "3 eV": 6.2, "5 eV": 8.3}, "colour_CIELAB": {"L*": 52, "a*": 3, "b*": -10, "C*": 10}, "sunlight_absorbed_by_an_opaque_piece_percent": 69, "daylight_through_a_10_nm_film_percent": 72, "width_of_hyperbolic_range_eV": 0.25, "absorption_of_a_small_sphere_in_water_um2_per_um3": {"400 to 700 nm": 7.8, "700 to 1350 nm": 12}, "mean_interband_ε2_from_800_to_2500_nm": 6.4}, "ground_state": {"method": "r²SCAN", "program": "dft", "energy_above_hull_meV_per_atom": 53, "magnetic_order": "none"}, "notes_on_the_results": {"notes": ["The free electrons' plasma energy is 2.88 eV (3.5 across c and 0.5 along c). The plasmon is given for light polarised across c, where the crystal conducts best. That polarisation's ε₁ first rises through zero at 1.40 eV, but with an ε₂ of 5.5 that is too damped to count as a plasmon. The lowest zero that is sharp, or has little loss, is the plasmon at 5.13 eV. By axis, the lowest plasmons are: 5.13 eV (a zero at 1.40 eV is too damped) across c and none under 8 eV (a zero at 0.12 eV is too damped) along c.", "Up to 8 eV, the mean ε₂ of the transitions between bands has 6 peaks, of which the lowest in energy and the most prominent are 13 at 0.7 eV, 8.6 at 3.2 eV, 9.3 at 4.9 eV and 8.1 at 5.8 eV. For light polarised across c, the ε₂ of the transitions between bands first reaches 1 at 0.37 eV. A clear window, in which it stays under 1 just above the plasmon, is looked for only where the plasmon lies under 5 eV.", "At 633 nm, depending on the polarisation, it reflects 17% across c and 23% along c, a contrast of 5 points by the unrounded values.", "Between 0.5 and 5 eV, a small sphere of it in water absorbs with its most prominent peak at 4.19 eV, where its cross-section for each volume is 33 μm² per μm³ and ε is 2.3 + 6.6i for the polarisation that absorbs most. By 5 eV that cross-section has risen further, to 48. The sphere's plasmon needs ε₁ near −3.5 and a small ε₂.", "From 0.3 eV, the lowest energy that is looked at, to 0.55 eV the crystal is hyperbolic: ε₁ is negative for one polarisation and positive for another, and in both larger in size than ε₂. The loss matters least at 0.36 eV, where ε is −69 + 25i across c and 8.0 + 0.52i along c. Its upper end is set by the negative ε₁, and just beyond it ε is −16 + 17i across c."]}, "run_times": {"this_property": ["r²SCAN single point with independent-particle optics (8 atoms, 384 k-points, 192-point k-mesh for the optics, 115 bands, k·p interpolation between the k-points): 56 s on 4 vCPUs (AMD EPYC)."]}}